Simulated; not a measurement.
{"formula": "AgGeSeS2", "space_group": "C2/m", "property": "magnetic ground state among collinear orders", "method": {"name": "r²SCAN+rVV10", "program": "dft", "known_error": "On metals with no moment on V to Ni or in an f shell in our tests, it told rightly whether a magnet has a net moment or is an antiferromagnet in 4 of 7, gave moments to 7 of 18 that have no magnetic order, and made weak magnets' moments several times too large. Its competing phases and elements may have used any of our builds. Put on one zero, their energies agreed within 0.13 meV per atom in nine of ten, but about one magnetic run in fifty ended in another state."}, "notes": ["The moments are spins alone, and a site's is that within a sphere whose radius is about 0.4 of its atom's shortest bond.", "A label such as S2 counts that element's sites, in the structure's order."], "caution": "Some of these results are doubtful; see the notes after them.", "structure": {"cell": {"a": 13.142, "b": 3.537, "c": 9.957, "beta": 93.7}, "sites": [["Ag", "4i", 0.1113, 0, 0.4289], ["Ge", "4i", 0.4132, 0, 0.2092], ["Se", "4i", 0.4075, 0, 0.7628], ["S", "4i", 0.142, 0, 0.916], ["S", "4i", 0.3387, 0, 0.4026]], "relaxed_in": "r²SCAN+rVV10", "starting_structure": "a calculated one from the Open Quantum Materials Database"}, "values": {"magnetic_order": "ferromagnetic", "kind_of_order_is_decided_in_this_method": false, "net_moment_μB_per_formula_unit": 0.43, "magnetisation_T": 0.044, "site_moments_μB": {"Ag": 0.12, "Se": 0.09, "S2": 0.07}, "spin_polarisation_at_fermi_level_percent": -43, "list_of_orders": [{"order": "parallel spins", "energy_meV_per_magnetic_atom": 0}, {"order": "no moments", "energy_meV_per_magnetic_atom": 6.5}]}, "ground_state": {"method": "r²SCAN+rVV10", "program": "dft", "energy_above_hull_meV_per_atom": 86}, "notes_on_the_results": {"notes": ["By their coarse meshes of k-points, the list's energies can be several meV off.", "The polarisation is averaged over about 0.1 eV, and is negative since it favours the minority spin.", "The crystal's relaxation moved far from the starting structure.", "The magnetic order is undecided, since a rougher run with opposed spins, which are slight within the atomic spheres, ended near or below parallel spins and wasn't followed up. The values are for the lowest of the other states. DFT often gives a metal weak moments that the real one lacks, so this one's may not be real.", "No state is clearly lower than this one, of those found from seven collinear starts. The list's distances and energies, per Ag, are from rougher runs with fewer k-points, on the structure relaxed from parallel spins. With the two compared states relaxed and with the full k-points, the best other state lies 5.0 meV per Ag higher. One rougher run, whose opposed spins are slight within the atomic spheres, ended 0.9 meV per Ag below parallel spins, and isn't counted among the other states. So parallel spins may lead by less or not at all."]}}